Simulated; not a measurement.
{"formula": "YMg3Pd", "space_group": "P2_1/m", "property": "plasma frequency and Fermi velocity", "method": {"name": "r²SCAN", "program": "The DFT code and BoltzTraP2 26.3.1", "known_error": "In our tests on 28 metals, its plasma frequencies missed the measured ones by 13% in the median and were mostly too high, most of all in the magnets Fe and FeSn, at 1.7 and 2.6 times the measured."}, "notes": ["BoltzTraP2 interpolated the bands from 5236 irreducible k-points. The sums over the Fermi surface are at 300 K, without spin–orbit coupling. The plasma frequency is Drude's, unscreened. All electrons are taken to have one mean free path λ, which isn't calculated. Correlations that make electrons heavier are left out."], "structure": {"cell": {"a": 5.44, "b": 5.817, "c": 7.417, "beta": 108.01}, "sites": [["Y", "2e", 0.1028, 0.25, 0.3932], ["Mg", "2e", 0.0272, 0.25, 0.8963], ["Mg", "4f", 0.4953, 0, 0.7962], ["Pd", "2e", 0.669, 0.25, 0.5356]], "relaxed_in": "r²SCAN", "starting_structure": "a calculated one from the Alexandria database"}, "values": {"plasma_frequency_eV": 3.81, "rms_fermi_velocity_1e5_m_per_s": 5.25, "resistivity_times_mean_free_path_1e-16_ohm_m2": 19.2, "lowest_plasma_frequency_eV": 3.53, "highest_plasma_frequency_eV": 4.28, "resistivity_times_mean_free_path_along_best_axis_1e-16_ohm_m2": 15.8, "resistivity_times_mean_free_path_along_worst_axis_1e-16_ohm_m2": 22.0}, "ground_state": {"method": "r²SCAN", "program": "dft", "energy_above_hull_meV_per_atom": 28, "magnetic_order": "none"}, "notes_on_the_results": {"notes": ["The plasma frequency is 4.28 eV at 3° from c, 3.56 along b and 3.53 at 3° from the normal to the bc plane, with a root mean square of 3.81. On their own k-mesh, these sums have 0.45 states per eV and atom at the Fermi level.", "The resistivity times λ is 15.8 × 10⁻¹⁶ Ω m² at 5° from c, 20.9 along b and 22.0 at 5° from the normal to the bc plane, with a harmonic mean of 19.2."]}, "run_times": {"this_property": ["r²SCAN single point with band energies, 12 runs (10 atoms, 200 k-points): from 8 s (bands at 105 k-points) to 58 s (bands at 1,745 k-points) on 16 vCPUs (AMD EPYC), summing to 5.4 min.", "BoltzTraP2, band interpolation and Boltzmann transport, 4 runs (10 atoms, 5 bands): from 5 s (105 irreducible k-points) to 19 s (1,887 irreducible k-points) on 4 vCPUs (AMD EPYC), summing to 35 s.", "BoltzTraP2, band interpolation and Boltzmann transport (10 atoms, 5 bands, 5,236 irreducible k-points): 62 s on 32 vCPUs (Intel Xeon).", "Together these used 2.0 vCPU-hours."]}}